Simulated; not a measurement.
{"material": "amorphous SiO₂/largely crystalline HfO₂ with an oxide layer of 75% Ta and 25% Dy", "family": "dipole layers between amorphous silica and largely crystalline hafnia", "design": {"dopant": "Dy", "codopant": "Ta", "share": 75}, "added_cations_1e14_per_cm2": {"Dy": 1.81, "Ta": 5.44}, "method": "Learned potentials made this structure. NEP89 quenched the two films, and PET-MAD relaxed them, and then, with every mass set to 25 u, melted the middle of the stack at 5000 K, held it at 3200 K for 4.5 ps, cooled it to 1400 K in 9 ps and then to 100 K, and relaxed it. r²SCAN in our DFT code at 500 eV (PAW, Γ point, dipole correction) then relaxed it for up to 12 steps, towards 0.12 eV/Å. Atoms tagged 0 stayed where the potentials put them, and those tagged 2 moved as one body. The undoped stacks' and crystalline oxides' values were calculated beforehand in our DFT code, with the same PAW files. A threshold shift is the vacuum step of a blank, which is the same stack with a layer of HfO₂, less this stack's. The learned potential is poor for open 4f shells, so it melted Y in place of Dy, and only the DFT relaxation tells the two apart. There Dy is trivalent, with its 4f electrons held in the core, so their levels are left out of the gap.", "check_against_measurements": "This method missed its check: for six elements, differences between mean shifts were 0.32 V off, where 0.25 was allowed and predicting no change gives 0.44. That supports a large change's direction, and not its size. The other quantities are unchecked. Measured with Dy alone, in other stacks: about −0.25 V from a 1 nm cap, of which an unknown share reached the interface (Van Elshocht et al., Journal of Vacuum Science and Technology B 27, 209, 2009).", "limits": "There is no silicon channel, gate metal or fixed charge, and the layer was put at the interface by hand. The potentials have no explicit long-range electrostatics. PET-MAD's energies favour large dipoles more than r²SCAN's do, so it probably exaggerates differences between layers. The slab's free faces can set its gap. The melt's height is fixed by an assumed volume for each oxide, which the added thickness mostly repeats.", "note": "This is one small glass. Its step scatters from glass to glass by 0.6 to 1.2 V, depending on the layer, so only the mean of many is a prediction. A state's shares are as our DFT code divides it among the atoms, and another division would give other shares.", "caution": "Some of these results are doubtful; see the notes after them.", "zero_of_the_shifts": "The blank only adds HfO₂ to HfO₂, which should shift nothing, yet its vacuum step lies 0.26 ± 0.05 V from that of the stack with no layer, for an unknown cause. So the zero of these shifts is unsure by about that much, and those from the blank were mostly more negative than the measured ones. This layer's mean shift is negative from the blank and positive from the stack with no layer, so the calculation doesn't show which way it moves a threshold.", "threshold_shift_of_all_cells_V": {"mean": -0.129, "standard_error": 0.079, "cells": 127, "mean_from_the_stack_with_no_layer": 0.136}, "r2SCAN": {"vacuum_step_hafnia_less_silica_eV": -1.501, "slab_gap_eV": 3.704, "highest_filled_state_shares": {"O": 0.94, "Si": 0.0, "Hf": 0.06, "Ta": 0.0, "Dy": 0.0}, "lowest_empty_state_shares": {"O": 0.36, "Si": 0.0, "Hf": 0.1, "Ta": 0.54, "Dy": 0.0}, "threshold_shift_V": -0.125, "largest_force_left_eV_per_angstrom": 0.09, "dopants": {"Dy": {"effective_coordination_number": 5.37, "oxygen_bond_angstrom": 2.288, "share_of_its_oxygens_on_Si": 0.46, "share_of_its_oxygens_on_Hf": 0.31}, "Ta": {"effective_coordination_number": 4.74, "oxygen_bond_angstrom": 1.928, "share_of_its_oxygens_on_Si": 0.12, "share_of_its_oxygens_on_Hf": 0.77}}, "Si_O_Si_bridges": 43, "oxygens_on_one_Si": 10, "O_O_bonds": 0}, "structure_from_the_learned_potentials": {"cell_angstrom": [10.5, 10.5, 30.0], "elements": "O Si O O O O O O O O O O O Si Si Si O O Si Si O O O O Si Si O Si Si O Si O Si O O O O Si O Si Si O O O Si O O O O O Si O O O O O O O Si O Si O Si O O Si Si Si Si O O O O Hf O O O Hf O O O Hf O O Hf O O Hf Hf O O Hf O O O O Hf O O O O Hf Hf O Hf O Hf Hf O Hf O O O Hf O O Hf O O Hf O O O Hf Hf O Hf O O O O Hf Hf O O Hf O O O O O Hf O O Ta O O O Ta O O O O Dy O O O O O O Ta Ta Ta O Dy O Ta O O O", "tags": "10011000111011110011001000001110011011000111110101101001111000011100110012112122211122112221111112212122222121121222112122112111221221122111222111111111111111111111111111", "positions_angstrom": [[8.758, 8.236, 12.849], [8.002, 7.991, 6.282], [7.133, 3.147, 7.653], [7.923, 6.525, 9.683], [0.677, 4.388, 9.802], [8.863, 3.274, 5.746], [6.727, 7.056, 5.896], [1.797, 2.548, 8.732], [0.762, 8.559, 12.165], [2.166, 3.432, 12.865], [2.088, 5.834, 11.425], [3.029, 1.208, 6.818], [9.555, 0.07, 12.008], [4.948, 0.222, 12.263], [8.602, 7.164, 14.02], [2.566, 4.964, 12.744], [7.755, 9.486, 5.621], [6.931, 1.698, 5.396], [4.737, 4.456, 11.105], [2.67, 1.925, 13.306], [6.109, 5.636, 8.028], [7.339, 0.576, 7.757], [9.745, 2.089, 13.67], [2.779, 5.827, 8.634], [5.842, 5.8, 6.441], [6.678, 1.872, 8.524], [9.803, 2.257, 8.201], [6.895, 0.259, 6.198], [4.552, 9.052, 9.799], [0.539, 4.037, 15.075], [0.713, 5.633, 14.936], [10.271, 7.116, 8.414], [10.006, 3.238, 6.883], [3.886, 1.464, 12.371], [5.542, 3.118, 11.159], [5.298, 10.439, 6.2], [5.609, 5.672, 10.591], [6.85, 2.257, 11.447], [10.113, 4.796, 7.328], [2.876, 5.554, 7.034], [8.895, 7.682, 9.072], [7.324, 1.816, 9.986], [7.314, 6.276, 13.691], [5.169, 10.265, 10.719], [9.776, 8.974, 11.805], [1.418, 0.969, 12.923], [8.03, 8.326, 7.867], [3.396, 4.067, 10.318], [1.516, 6.285, 6.449], [3.092, 1.906, 14.888], [10.417, 1.379, 12.383], [4.183, 9.732, 8.366], [6.407, 1.016, 12.503], [0.881, 2.665, 6.234], [4.234, 6.1, 6.311], [9.302, 8.664, 10.273], [2.007, 5.904, 13.936], [3.404, 8.37, 10.658], [2.152, 5.064, 9.938], [3.01, 3.944, 6.841], [10.464, 6.344, 6.99], [6.355, 4.455, 5.626], [4.367, 0.51, 7.404], [9.94, 6.263, 14.192], [0.081, 2.119, 10.9], [6.329, 6.486, 9.397], [2.219, 2.569, 7.152], [7.271, 3.165, 6.04], [0.361, 2.777, 9.464], [5.704, 7.961, 9.4], [9.401, 7.14, 5.984], [5.075, 1.674, 8.306], [7.642, 10.14, 20.671], [9.141, 10.112, 24.176], [6.757, 5.931, 16.204], [4.234, 7.124, 20.656], [5.641, 8.648, 22.782], [9.189, 6.424, 20.446], [2.141, 0.871, 22.596], [2.142, 3.396, 22.784], [7.392, 0.905, 24.551], [5.954, 0.044, 17.322], [8.884, 7.185, 18.369], [0.206, 5.53, 19.426], [7.39, 7.53, 23.072], [3.89, 6.156, 24.543], [1.004, 6.233, 16.389], [0.499, 7.228, 17.961], [2.142, 10.113, 24.177], [3.892, 8.964, 24.603], [9.139, 0.865, 22.593], [5.823, 0.333, 20.569], [5.302, 4.194, 19.752], [6.159, 3.436, 14.46], [1.029, 2.347, 17.572], [7.407, 7.288, 20.982], [7.295, 3.184, 19.062], [3.892, 0.906, 24.547], [2.142, 8.646, 22.785], [2.498, 9.153, 15.101], [5.642, 6.122, 22.591], [5.914, 6.026, 20.472], [3.891, 2.281, 23.076], [9.141, 3.391, 22.787], [5.641, 4.865, 24.172], [7.388, 3.715, 24.602], [3.89, 7.532, 23.074], [0.374, 3.474, 19.165], [7.39, 8.964, 24.599], [5.67, 5.457, 14.428], [3.591, 9.758, 20.361], [0.393, 3.712, 24.602], [7.276, 2.182, 20.913], [5.642, 10.114, 24.176], [9.143, 8.643, 22.784], [0.389, 6.154, 24.552], [9.157, 0.892, 20.49], [2.406, 3.737, 19.465], [9.145, 6.115, 22.591], [1.656, 9.288, 20.668], [2.136, 6.12, 22.593], [3.892, 3.715, 24.602], [5.866, 1.176, 15.682], [4.112, 8.258, 18.977], [0.391, 7.526, 23.077], [5.99, 6.919, 18.617], [7.718, 1.908, 14.116], [5.996, 8.616, 16.378], [0.392, 8.962, 24.604], [7.391, 6.156, 24.543], [5.741, 9.433, 19.07], [2.141, 4.864, 24.175], [7.39, 2.278, 23.077], [0.24, 7.738, 20.979], [4.1, 1.9, 20.829], [0.392, 2.278, 23.076], [5.641, 3.398, 22.782], [0.299, 10.408, 19.952], [7.825, 4.914, 19.977], [0.107, 2.474, 20.899], [5.644, 0.872, 22.595], [9.141, 4.863, 24.176], [0.389, 0.903, 24.548], [8.963, 2.112, 18.883], [4.979, 2.94, 16.019], [1.977, 8.181, 19.008], [4.442, 7.115, 14.363], [10.483, 0.796, 15.978], [4.001, 2.905, 19.288], [3.967, 9.905, 17.19], [3.773, 2.154, 17.495], [5.914, 1.487, 18.868], [4.22, 4.59, 15.617], [2.202, 0.618, 16.461], [8.24, 10.483, 14.618], [4.25, 4.97, 12.65], [7.891, 2.984, 12.361], [0.165, 8.864, 16.929], [8.511, 7.925, 15.544], [9.665, 4.088, 17.537], [4.028, 8.339, 15.74], [10.14, 2.846, 16.231], [7.231, 7.334, 17.199], [4.501, 9.571, 13.253], [2.75, 8.248, 12.664], [6.148, 3.489, 17.352], [9.209, 9.856, 16.063], [8.341, 2.508, 15.911], [7.963, 9.986, 17.43], [3.613, 7.283, 17.167]]}, "structure_after_r2SCAN": {"cell_angstrom": [10.5, 10.5, 30.0], "elements": "O Si O O O O O O O O O O O Si Si Si O O Si Si O O O O Si Si O Si Si O Si O Si O O O O Si O Si Si O O O Si O O O O O Si O O O O O O O Si O Si O Si O O Si Si Si Si O O O O Hf O O O Hf O O O Hf O O Hf O O Hf Hf O O Hf O O O O Hf O O O O Hf Hf O Hf O Hf Hf O Hf O O O Hf O O Hf O O Hf O O O Hf Hf O Hf O O O O Hf Hf O O Hf O O O O O Hf O O Ta O O O Ta O O O O Dy O O O O O O Ta Ta Ta O Dy O Ta O O O", "tags": "10011000111011110011001000001110011011000111110101101001111000011100110012112122211122112221111112212122222121121222112122112111221221122111222111111111111111111111111111", "positions_angstrom": [[8.689, 8.216, 12.748], [8.002, 7.991, 6.282], [7.133, 3.147, 7.653], [7.94, 6.525, 9.697], [0.658, 4.387, 9.788], [8.863, 3.274, 5.746], [6.727, 7.056, 5.896], [1.797, 2.548, 8.732], [0.682, 8.666, 12.12], [2.182, 3.403, 12.73], [2.098, 5.839, 11.364], [3.029, 1.208, 6.818], [9.399, 0.128, 12.017], [4.88, 0.118, 12.247], [8.561, 7.076, 13.859], [2.586, 4.94, 12.667], [7.755, 9.486, 5.621], [6.931, 1.698, 5.396], [4.726, 4.391, 11.029], [2.567, 1.873, 13.169], [6.109, 5.636, 8.028], [7.339, 0.576, 7.757], [9.618, 2.156, 13.704], [2.779, 5.827, 8.634], [5.842, 5.8, 6.441], [6.678, 1.872, 8.524], [9.803, 2.257, 8.201], [6.895, 0.259, 6.198], [4.525, 8.994, 9.768], [0.615, 4.003, 14.848], [0.688, 5.601, 14.763], [10.271, 7.116, 8.414], [10.006, 3.238, 6.883], [3.736, 1.288, 12.249], [5.428, 2.997, 11.111], [5.298, 10.439, 6.2], [5.68, 5.56, 10.563], [6.763, 2.193, 11.436], [10.113, 4.796, 7.328], [2.876, 5.554, 7.034], [8.895, 7.682, 9.072], [7.309, 1.794, 9.99], [7.27, 6.186, 13.553], [5.175, 10.142, 10.733], [9.687, 9.044, 11.759], [1.25, 0.999, 12.907], [8.03, 8.326, 7.867], [3.374, 4.045, 10.247], [1.516, 6.285, 6.449], [2.991, 1.812, 14.753], [10.263, 1.442, 12.383], [4.183, 9.732, 8.366], [6.289, 0.972, 12.491], [0.881, 2.665, 6.234], [4.234, 6.1, 6.311], [9.27, 8.735, 10.219], [1.995, 5.926, 13.801], [3.326, 8.343, 10.576], [2.137, 5.05, 9.9], [3.01, 3.944, 6.841], [10.464, 6.344, 6.99], [6.355, 4.455, 5.626], [4.367, 0.51, 7.404], [9.909, 6.184, 13.98], [-0.005, 2.158, 10.9], [6.349, 6.452, 9.4], [2.219, 2.569, 7.152], [7.271, 3.165, 6.04], [0.344, 2.779, 9.456], [5.672, 7.897, 9.403], [9.401, 7.14, 5.984], [5.075, 1.674, 8.306], [7.492, 10.246, 20.396], [9.058, 10.148, 23.866], [6.741, 5.772, 16.081], [4.139, 7.128, 20.382], [5.557, 8.684, 22.472], [9.096, 6.438, 20.165], [2.058, 0.907, 22.286], [2.058, 3.433, 22.474], [7.308, 0.942, 24.242], [5.975, -0.008, 17.082], [8.816, 7.23, 18.128], [0.138, 5.55, 19.168], [7.307, 7.566, 22.762], [3.806, 6.192, 24.233], [0.94, 6.267, 16.189], [0.443, 7.229, 17.762], [2.058, 10.15, 23.867], [3.809, 9.0, 24.293], [9.056, 0.902, 22.283], [5.598, 0.264, 20.277], [5.251, 4.17, 19.698], [5.958, 3.383, 14.368], [0.882, 2.217, 17.286], [7.327, 7.31, 20.691], [7.144, 3.197, 18.85], [3.808, 0.942, 24.237], [2.058, 8.683, 22.475], [2.383, 9.036, 14.858], [5.558, 6.159, 22.281], [5.824, 6.012, 20.216], [3.807, 2.317, 22.766], [9.057, 3.428, 22.477], [5.558, 4.901, 23.862], [7.304, 3.752, 24.292], [3.806, 7.568, 22.764], [0.35, 3.493, 18.831], [7.306, 9.0, 24.289], [5.624, 5.403, 14.343], [3.571, 9.754, 20.098], [0.309, 3.749, 24.292], [7.266, 2.314, 20.64], [5.558, 10.151, 23.866], [9.059, 8.679, 22.474], [0.305, 6.19, 24.242], [9.045, 0.951, 20.17], [2.386, 3.788, 19.009], [9.061, 6.152, 22.281], [1.595, 9.331, 20.381], [2.052, 6.156, 22.283], [3.808, 3.751, 24.292], [5.774, 1.221, 15.513], [4.051, 8.201, 18.678], [0.307, 7.562, 22.767], [5.856, 6.872, 18.357], [7.512, 1.904, 14.136], [6.031, 8.553, 16.128], [0.308, 8.999, 24.294], [7.307, 6.193, 24.234], [5.682, 9.362, 18.772], [2.057, 4.9, 23.865], [7.306, 2.315, 22.768], [0.172, 7.786, 20.658], [4.025, 1.908, 20.453], [0.308, 2.314, 22.766], [5.557, 3.434, 22.472], [0.219, 10.442, 19.687], [7.747, 4.972, 19.605], [0.039, 2.515, 20.581], [5.56, 0.908, 22.285], [9.058, 4.899, 23.866], [0.305, 0.94, 24.238], [8.855, 2.214, 18.592], [4.586, 2.834, 15.772], [1.942, 8.236, 18.718], [4.439, 7.042, 14.16], [10.357, 0.719, 15.688], [3.993, 2.933, 18.896], [3.973, 9.861, 16.862], [3.524, 1.927, 17.264], [5.877, 1.41, 18.599], [3.969, 4.516, 15.32], [1.994, 0.402, 16.337], [8.033, 10.458, 14.535], [4.248, 4.934, 12.549], [7.762, 2.955, 12.368], [0.185, 8.917, 16.748], [8.492, 7.828, 15.378], [9.783, 4.146, 17.163], [4.007, 8.364, 15.443], [10.081, 2.794, 15.908], [7.157, 7.256, 17.009], [4.458, 9.492, 13.284], [2.629, 8.129, 12.551], [5.477, 3.49, 17.36], [9.132, 9.771, 15.861], [8.198, 2.583, 15.868], [7.984, 10.002, 17.287], [3.613, 7.266, 16.862]]}, "notes_on_the_results": {"known_limit": "Where our DFT code holds a lanthanide's 4f shell in the core, it uses pslibrary's PAW files with an added f projector. That projector was set by agreement with VASP, so a repeat in VASP isn't wholly independent. "}, "run_times": ["melt and quench of 2 cells with the learned potential PET-MAD, 64 runs (170 atoms): 2,599 to 6,915 s each on 4 vCPUs (AMD EPYC, Intel Xeon).", "r²SCAN relaxation in our DFT code, 128 runs (170 atoms): 125 to 1,267 s each on 16 vCPUs (AMD EPYC, Intel Xeon).", "HSE06 single point in our DFT code, 4 runs (170 atoms): 543 to 1,200 s each on 16 vCPUs (AMD EPYC, Intel Xeon)."]}